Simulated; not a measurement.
{"formula": "SrPt2SnSb", "space_group": "P4/nmm", "property": "Mössbauer parameters", "of": {"nucleus": "119Sn"}, "method": {"name": "r²SCAN", "program": "dft", "known_error": "In our tests its isomer shifts missed 27 measured ones by 0.12 mm/s on average, and its splittings were typically a quarter off, and too large for tin(II)."}, "notes": ["The parameters are for atoms at rest. Velocities are for the γ ray of 23.87 keV. The splitting has the sign of eQVzz, for the excited level's tabulated quadrupole moment Q of −132 mb (Stone, IAEA, INDC(NDS)-0833, 2021).", "The isomer shift is against CaSnO₃ or SnO₂, from the density at the nucleus by a straight line that is fitted to the measured shifts of 27 sites. How well it ranks similar crystals hasn't been tested.", "Spin–orbit coupling is left out, which can move the gradients at and beside Pt, Sn and Sb. In our tests it moved some heavy elements' by next to nothing, and Bi's in Bi₂Se₃ by over half."], "structure": {"origin_choice": 2, "cell": {"a": 4.637, "c": 10.741}, "sites": [["Sr", "2c", 0.25, 0.25, 0.2427], ["Pt", "2a", 0.75, 0.25, 0], ["Pt", "2c", 0.25, 0.25, 0.6279], ["Sn", "2b", 0.75, 0.25, 0.5], ["Sb", "2c", 0.25, 0.25, 0.8731]], "relaxed_in": "r²SCAN", "starting_structure": "a calculated one from the Open Quantum Materials Database"}, "values": {"sites": {"Sn": {"isomer_shift_mm_per_s": 1.66, "quadrupole_splitting_mm_per_s": 0.76, "Vzz_1e21_V_per_m2": -9.21, "asymmetry": 0, "Vzz_axis": "along c"}}}, "ground_state": {"method": "r²SCAN", "program": "dft", "energy_above_hull_meV_per_atom": 27, "magnetic_order": "none"}, "notes_on_the_results": {"notes": ["By Löwdin's projections, Sn's valence shell holds 1.36 s and 2.74 p electrons, of which the p orbital along the axis of Vzz holds 1.03 electrons, and the two across it 0.85 each on average. These counts move charge from anions to cations, so they compare only between sites with like neighbours, and to about 0.03 electron. In our tests an imbalance of under 0.2 electron followed the gradient poorly. In a few test crystals an s electron was worth about +3.6 mm/s of shift, and a p electron −0.4."]}, "run_times": {"this_property": ["r²SCAN single point with electric field gradients (10 atoms, 1,690 k-points): 17 s on 16 vCPUs (AMD EPYC).", "r²SCAN single point with electric field gradients (10 atoms, 784 k-points): 39 s on 4 vCPUs (Intel Xeon).", "r²SCAN single point (10 atoms, 384 k-points): 35 s on 4 vCPUs (Intel Xeon).", "Together these used 9.5 vCPU-minutes."]}}